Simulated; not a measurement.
{"title": "Selective deposition: Hf(OtBu)₄ [tetrakis(tert-butoxo)hafnium] on a layer of the inhibitor butanal on amorphous Si₃N₄ with 4.3 NH₂ and 4.3 NH per nm²", "layer": {"each_molecule_binds_by": "butanal → C₄H₈O*", "note": "The layer is taken as given here, whether or not it would form and last at a process's temperature."}, "notation": "A star marks what is bound to the surface, and an inhibitor's group is written as its formula in square brackets.", "series": [{"series": "Selective deposition: Hf(OtBu)₄ [tetrakis(tert-butoxo)hafnium] on a layer of butanal on each surface", "what_changes": "the surface"}, {"series": "Selective deposition: each precursor on a layer of butanal on amorphous Si₃N₄ with 4.3 NH₂ and 4.3 NH per nm²", "what_changes": "the precursor"}, {"series": "Selective deposition: Hf(OtBu)₄ [tetrakis(tert-butoxo)hafnium] on a layer of each inhibitor on amorphous Si₃N₄ with 4.3 NH₂ and 4.3 NH per nm²", "what_changes": "the inhibitor"}], "method": {"slab": "The slab was cut from a glass that learned NEP potentials quenched from the melt, and that r²SCAN+rVV10 relaxed to zero stress. Its lower part is held, and the cut bonds there are capped with H. The learned PET-MAD-S 1.6 annealed both the glass and the slab's top, and r²SCAN+rVV10 then chose among several forms. Learned potentials proposed the layer's packing. For this record DFT relaxed all but the 39 held atoms of the slab's 118 (Si₃₁C₄H₃₆N₄₆O), in a periodic cell of 10.73 by 10.87 Å at 87° (1.16 nm²) that is 30 Å high.", "dft": "Plane-wave PAW DFT, with a cutoff of 540 eV (around which the plane waves fade out), the Γ point alone, Gaussian smearing of 0.01 eV and a dipole correction. Each gas is one molecule in a box, at the same cutoff. Structures were converged on r²SCAN+rVV10's own forces, to 0.05 eV/Å, or at worst 0.1, unless a doubt says otherwise, by our optimiser, in which a learned potential only chooses the next point. Each energy is then a single point with a search for lower electronic states, magnetic ones included. The values in HSE06-D3(BJ), optB88-vdW, rev-vdW-DF2 and ωB97M-V are such single points on r²SCAN+rVV10's structures, and not those methods' own minima or saddles.", "search": "The structures were proposed by the potential PET-MAD (PET-MAD-S 1.6, learned from r²SCAN without spin), with D3(BJ) added. For binding, the whole precursor was dropped on the layer from up to 30 starts, and the lowest were briefly annealed with the layer. A reaction's own start counts as bound too, unless the potential's way in to it has a hump that would hinder it. A lower start behind such a hump is noted, or listed as a reaction if it binds by over 1.8 eV. Each search's energies count from the lowest, in DFT, of a few forms of the layer alone, among them any lower one that it had itself made. These reactions were searched, unless a note says otherwise: the sort that is fastest on the clean face and up to two others, at the roomiest places that the layer leaves, and the likeliest of a few sorts of attack on the inhibitor. For each, the precursor was lowered into the layer from up to 30 starts, held with its bonds half made, and annealed. The lowest structures were climbed to saddles, or scanned along those bonds. Where the top was low, the precursor was also drawn back out by stages, to look for a higher point on its way in. DFT then converged the best path's top and its products, but didn't follow the path between them. A saddle has a negative curvature in DFT along the reacting bonds, and may have soft unstable motions besides. Where none was reached, the top is a structure that springs held, without the springs' energy, which can lie above or below the true saddle. Where the way in has a top too, the values are for the one whose free energy at 500 K is estimated to be higher, and each rate takes whichever is higher by its own method and temperature. A second learned potential also annealed some of the best structures, and its structure is used where DFT found that clearly lower. A lower pose or path, or another reaction altogether, may exist.", "warnings": "The optimiser's points go through the program's interface for dynamics, which can warn of a trajectory's energy whenever the search jumps to an unrelated structure. A real change of electronic state at a given structure shows against its single point, and is then listed as a doubt.", "states": "All of these are r²SCAN+rVV10's, unless a key names another method. An atom's number is its place in the cell, and a bonded neighbour is any atom within about 1.3 times the sum of the covalent radii, which at a saddle can be a mere contact. Energies count from the surface before the step, with any arriving gas far away. A slab's gap and edges are those of the whole thin slab at its k-points, surface states and underside included, so they aren't the material's own. The dipole is the whole cell's, and is positive where its positive end is on top. The room above a site is the mean distance to the inhibitors' nearest heavy atom from points 1.5, 3 and 4.5 Å above it, each counted up to 6 Å. Positions are those of the precursor and the atoms that hold it, with the vacuum along +z.", "rates": "Rates are by transition-state theory, from each named method's energies on r²SCAN+rVV10's structures, with a value for each temperature. The spread is the range of the methods' logarithms. rev-vdW-DF2 and optB88-vdW are close kin, so their agreement shows little. Gases are ideal, with their translation, rigid rotation, symmetry number and spin. Calculated vibrations are r²SCAN+rVV10's harmonic ones, of the whole molecule and of the surface's light atoms that it engages. A small imaginary one counts as real, and any under 50 cm⁻¹ is raised to that. Estimated vibrations come from a rule of ours, which turns a gas's rigid motions into soft vibrations and is fitted to calculated ones, so their prefactors are only typical ones. On 919 calculated states, most of them outside that fit, it misses the free energy's thermal part by 12% on average (about 13-fold in a rate at 280 °C), and by far more with bulky ligands, so it's shifted to match a like calculated state where there is one. For a bulky precursor that is bonded or reacting on an insulator's layer, that shift instead comes from fits of ours to how tightly its structure is held, made on about 4,000 calculated states. With each face left out in turn, they miss those states' thermal part by 5% on average (about threefold in a rate at 250 °C). They're less sure in the most crowded states, and at a top that is no saddle. Every site is taken to cover 0.2 nm², to match the calculated one, to ignore its neighbours and to trap each molecule that strikes it while it's empty. Desorption follows from that by detailed balance. “At once” marks a constant over kT/h, about 10¹³ s⁻¹, where this theory fails and no spread is given. A reaction's rate is how fast an unreacted site is converted for good, if that were its only reaction. A product can fall back until its by-product leaves, or until a further step uses it up, which is assumed to take a second. Only the time that a site spends unreacted is counted, so a rate can exceed that step's. The rate includes the wait for a molecule, so it can't exceed the collisions, and methods that all reach that limit may still differ on the barrier. Tunnelling, other conformers and a weakly bound molecule's free gliding are left out, so the spread isn't the whole error. These are single steps on an ideal face, and not rates of growth."}, "known_errors": ["This method's transition states missed our check against measurements: r²SCAN+rVV10 put 18 of 19, mostly of small molecules on silicon and metals, lower against the gas than experiments do, and was off by 0.38 eV on average (76% of their mean size, or 3.7 decades in a rate at 250 °C), and rev-vdW-DF2 by 0.30 eV (59%). A second check judged r²SCAN+rVV10's mean errors by pass marks that we fixed beforehand. Its measurements are mostly of small molecules, and its desorptions mostly of weakly bound ones, near 200 K. The 55 free-energy barriers to desorption from metals were 22% off, mostly too high, which passes, but is no better than guessing one value for all (rev-vdW-DF2 was 30% off, mostly too low, and misses). Without Au and Ag r²SCAN+rVV10's error is 32%, which would miss. The 31 on bare oxides and graphite were 18% off, which passes (rev-vdW-DF2 was 29% off, and misses). The 20 prefactors of desorption were 1.5 decades off, mostly too high, which only just passes, but is no better than guessing one value for all. The 16 free-energy barriers to a first reaction on metals were 26% off, mostly too low, which misses (rev-vdW-DF2 was 26% off, mostly too low, and misses). The 14 free-energy barriers to a layer's decomposition on metals were 51% off, mostly too high, which misses, and is no better than guessing one value for all (rev-vdW-DF2 was 50% off, and misses). The worst was four times too high, in a perfect layer that left its fragments no free site, and 3 more layers gave no value. The 10 chances that a precursor reacts at a collision were 4.2 decades off, too high in 8, which misses, and is no better than guessing one value for all (rev-vdW-DF2 was 4.0 decades off, too high in 8, and misses). About half of those references are our estimates from the dose that saturates a face, whereas the calculation is for its best site. The 12 chances that H₂ or CH₄ reacts at a collision with a metal were 1.6 decades off, too high in 12, which passes (rev-vdW-DF2 was 1.0 decades off, too high in 10, and passes). The 43 full layers' densities were 27% off, which misses. On metals the outcome was right for 42 of 43 molecules that react on heating, and 18 of 27 that leave whole, which misses. Another 5 of its slowest cases hadn't ended. No rate was checked for a precursor of Mo, Ru or Hf, on a native oxide, or for any precursor on a layer.", "The layer is one packing in a small periodic cell, on an ideal slab, and a missing molecule repeats in every cell. A real layer has a range of gaps, and boundaries and dirt, and can spread aside to make room. A co-reactant can also change it, as by hydrolysing a silane's remaining ligands. So these numbers don't say whether a real film grows. No barrier in a layer has been checked against a measurement.", "Forty cases on layers were searched again, from another seed and with twice the effort. In r²SCAN+rVV10, 76 bound states moved by 0.06 eV on average (5% of the binding), and three were lower by 0.2 to 0.9 eV. 126 reactions' tops moved by 0.15 eV (13% of their mean distance from the gas's level): 12 were lower by 0.2 to 1.3 eV, and 14 higher by 0.2 to 1.0. So the fastest rate at 250 °C moved over a hundredfold on 17 of 75 faces. Both searches share their potentials and their rules for sites, and can miss the same path.", "Outside the rates, energies are electronic ones, extrapolated to no smearing, with no zero-point, thermal or entropy terms and no spin–orbit coupling. They hold for this slab and coverage, and the slab's size wasn't varied for this case.", "These are calculated steps on ideal slabs, and no forecast of whether or where a film grows, even where the methods agree. A rule that we built on such steps called 22 of 50 published cases of selective deposition rightly (44%), where always saying “no selectivity” gets 25.", "The Si₃N₄ slab isn't in its lowest form. The values here count from the slab as it was prepared, unless they say otherwise."], "doubts": ["This is one patch of 1.2 nm² of one glass, whose sites differ from each other and from other patches'. Its top has tetrahedra that share an edge, which may be unusually reactive."], "on_the_full_layer": {"the_layer_alone": {"room_above_the_roomiest_site_Å": 6.0, "gap_eV": {"r²SCAN+rVV10": 3.91, "HSE06-D3(BJ)": 4.53}, "band_edges_from_the_vacuum_eV": {"r²SCAN+rVV10": {"highest_filled": -4.72, "lowest_empty": -0.81}, "HSE06-D3(BJ)": {"highest_filled": -5.35, "lowest_empty": -0.83}}, "dipole_e_Å": 0.37}, "binding": {"doubts": ["Some of these results are doubtful; see the notes after them."], "value": {"quantity": "adsorption energy of the whole precursor, which is negative where it binds", "eV": {"r²SCAN+rVV10": -1.42, "HSE06-D3(BJ)": -1.52, "optB88-vdW": -1.86, "rev-vdW-DF2": -1.23, "ωB97M-V": -1.64}, "agreement": "The slab's 5 methods with dispersion agree on the sign, and span 0.63 eV, or 44% of r²SCAN+rVV10's value."}, "held_by": "hydrogen bonding of its O to the face's H", "shortest_distances_Å": {"its O to the face's H": 2.12}, "height_of_its_Hf_above_the_undisturbed_layer's_highest_heavy_atom_Å": -1.2, "bader_charge_of_the_bound_molecule_e": 0.0, "notes_on_the_results": {"doubts": ["The bound precursor comes within 2.5 Å of its periodic image, so its energy includes that contact."]}}, "reactions": [{"sort": "exchange of its OtBu with the face's N–H", "equation": "N–H* + Hf(OtBu)₄ → N–Hf(OtBu)₃* + tBuOH"}, {"sort": "an attack across the C–N bond that anchors the inhibitor", "equation": "N–[C₄H₈O]* + Hf(OtBu)₄ → N–Hf(OtBu)₃* + [C₄H₈O]OtBu*", "outcome": "DFT converged a saddle.", "doubts": ["Its way in between the inhibitors wasn't followed all the way from the gas, and may have a higher point.", "Some of these results are doubtful; see the notes after them."], "values": [{"quantity": "energy of the saddle, from the layer and the gas apart", "eV": {"r²SCAN+rVV10": 1.23, "HSE06-D3(BJ)": 1.43, "optB88-vdW": 0.68, "rev-vdW-DF2": 1.43, "ωB97M-V": 1.04}, "agreement": "The slab's 5 methods with dispersion agree on the sign, and span 0.75 eV, or 61% of r²SCAN+rVV10's value."}, {"quantity": "barrier, from the bound precursor to the saddle", "eV": {"r²SCAN+rVV10": 2.66, "HSE06-D3(BJ)": 2.95, "optB88-vdW": 2.54, "rev-vdW-DF2": 2.66, "ωB97M-V": 2.68}, "agreement": "The slab's 5 methods with dispersion span 0.41 eV, or 15% of r²SCAN+rVV10's value."}, {"quantity": "reaction energy with all the products on the surface, from the layer and the gas apart", "eV": {"r²SCAN+rVV10": 0.08, "HSE06-D3(BJ)": 0.19, "optB88-vdW": -0.34, "rev-vdW-DF2": 0.38, "ωB97M-V": -0.22}, "agreement": "The slab's 5 methods with dispersion disagree on the sign, and span 0.72 eV, about a value near zero."}], "states": [{"state": "the reaction's top", "energy_eV": 1.23, "lengths_Å": {"C109–O124": 2.57, "Hf119–N72": 2.24, "C109–N72": 2.75, "Hf119–O124": 2.09}, "height_of_its_Hf_above_the_undisturbed_layer's_highest_heavy_atom_Å": -1.9, "bonded_neighbours_Å": {"N72": "H90 1.02, Si69 1.68, Hf119 2.24", "C109": "H118 1.09, O110 1.26, C108 1.47", "Hf119": "O152 1.92, O138 1.99, O166 2.02, O124 2.09, N72 2.24", "O124": "C121 1.42, Hf119 2.09"}, "bader_charges_e": {"N72": -1.78, "C109": 0.88, "Hf119": 2.68, "O124": -1.22}, "gap_eV": {"r²SCAN+rVV10": 2.21, "HSE06-D3(BJ)": 3.28}, "dipole_e_Å": -0.15}, {"state": "the products on the surface", "energy_eV": 0.08, "lengths_Å": {"C109–O124": 1.44, "Hf119–N72": 2.14, "C109–N72": 2.8, "Hf119–O124": 2.36}, "height_of_its_Hf_above_the_undisturbed_layer's_highest_heavy_atom_Å": -2.0, "bonded_neighbours_Å": {"N72": "H90 1.02, Si69 1.70, Hf119 2.14", "C109": "H118 1.10, O110 1.39, O124 1.44, C108 1.52", "Hf119": "O152 1.91, O166 1.94, O138 2.00, O124 2.36, N72 2.14", "O124": "C109 1.44, C121 1.49, Hf119 2.36"}, "bader_charges_e": {"N72": -1.77, "C109": 1.05, "Hf119": 2.65, "O124": -1.13}, "gap_eV": {"r²SCAN+rVV10": 3.95, "HSE06-D3(BJ)": 4.7}, "dipole_e_Å": 0.25}], "notes_on_the_results": {"doubts": ["Its saddle wasn't followed down to the reactants and the products."]}}], "rates": {"celsius": [150, 250, 350], "gas_pressure_Pa": 10, "log10_collisions_with_a_site_per_second": [4.1, 4.0, 4.0], "the_whole_molecule": {"vibrations": "estimated", "entropy_of_adsorption_J_per_mol_K_at_250_C_and_1_bar": -249, "desorption": {"log10_prefactor_per_second_at_250_C": 20.8, "arrhenius_activation_energy_eV_at_250_C": {"r²SCAN+rVV10": 1.31, "rev-vdW-DF2": 1.12, "optB88-vdW": 1.75, "HSE06-D3(BJ)": 1.41, "ωB97M-V": 1.52}, "log10_rate_constant_per_second": {"r²SCAN+rVV10": [5.2, 8.2, 10.2], "rev-vdW-DF2": [7.5, 10.1, 11.8], "optB88-vdW": [0.0, 4.0, 6.7], "HSE06-D3(BJ)": [4.0, 7.2, 9.4], "ωB97M-V": [2.6, 6.1, 8.5], "spread": [7.5, 6.1, 5.1]}}, "log10_share_of_sites_taken_if_it_did_not_react": {"r²SCAN+rVV10": [-1.2, -4.2, -6.2], "rev-vdW-DF2": [-3.4, -6.1, -7.8], "optB88-vdW": [0.0, -0.3, -2.7], "HSE06-D3(BJ)": [-0.3, -3.2, -5.4], "ωB97M-V": [0.0, -2.1, -4.5], "spread": [3.4, 5.8, 5.1]}}, "reactions": [{"equation": "N–H* + Hf(OtBu)₄ → N–Hf(OtBu)₃* + tBuOH"}, {"equation": "N–[C₄H₈O]* + Hf(OtBu)₄ → N–Hf(OtBu)₃* + [C₄H₈O]OtBu*, where the inhibitor's group is in square brackets", "note": "By r²SCAN+rVV10 at 250 °C its product mostly falls back, so its rate rests on the assumed further step, and would be higher if that is quicker.", "vibrations": "estimated", "over_its_transition_state_from_the_bound_molecule": {"log10_prefactor_per_second_at_250_C": 9.9, "log10_rate_constant_per_second": {"r²SCAN+rVV10": [-21.7, -15.6, -11.5], "rev-vdW-DF2": [-21.7, -15.7, -11.6], "optB88-vdW": [-20.3, -14.5, -10.6], "HSE06-D3(BJ)": [-25.2, -18.5, -13.9], "ωB97M-V": [-22.0, -15.9, -11.7], "spread": [4.9, 4.0, 3.3]}}, "log10_rate_per_site_per_second_if_it_were_the_only_reaction": {"r²SCAN+rVV10": [-23.0, -22.0, -21.7], "rev-vdW-DF2": [-26.1, -24.9, -24.2], "optB88-vdW": [-21.6, -18.3, -18.4], "HSE06-D3(BJ)": [-25.5, -23.1, -22.6], "ωB97M-V": [-22.0, -19.2, -19.3], "spread": [4.5, 6.6, 5.8]}}]}}, "run_times": ["annealing of the layer with the learned potential PET-MAD and D3(BJ) (118 atoms): 681 s on 16 vCPUs (AMD EPYC).", "search for the precursor's poses on the layer with the learned potential PET-MAD and D3(BJ) (175 atoms): 894 s on 16 vCPUs (Intel Xeon).", "search for the precursor's reaction in the layer with the learned potential PET-MAD and D3(BJ), 2 runs (175 atoms): 3,075 to 3,259 s each on 16 vCPUs (AMD EPYC).", "r²SCAN+rVV10 relaxation of a molecule in the DFT code, with the learned potential PET-MAD choosing the steps (57 atoms): 172 s on 16 vCPUs (AMD EPYC).", "r²SCAN+rVV10 single point of a molecule in the DFT code, with a search for lower electronic states (57 atoms): 72 s on 16 vCPUs (AMD EPYC).", "r²SCAN+rVV10 relaxation, with the learned potential PET-MAD choosing the steps, 11 runs (118 to 175 atoms): 25 to 219 s each on 16 vCPUs (AMD EPYC, Intel Xeon).", "anneals by molecular dynamics, and relaxations with a learned potential, and not DFT, 3 runs (175 atoms): 121 to 162 s each on one shared H100.", "r²SCAN+rVV10 single point, with a search for lower electronic states, 9 runs (118 to 175 atoms): 45 to 241 s each on 16 vCPUs (AMD EPYC, Intel Xeon).", "r²SCAN+rVV10 search for a saddle in the DFT code, with the learned potential PET-MAD choosing the steps, 3 runs (175 atoms): 70 to 860 s each on 16 vCPUs (AMD EPYC, Intel Xeon).", "r²SCAN+rVV10 relaxation of a molecule in the DFT code, with the learned potential PET-MAD choosing the steps (15 atoms): 19 s on 8 vCPUs (AMD EPYC).", "r²SCAN+rVV10 single point of a molecule in the DFT code, with a search for lower electronic states (15 atoms): 23 s on 8 vCPUs (AMD EPYC).", "rev-vdW-DF2 single point, with a search for lower electronic states, 3 runs (118 atoms): 52 to 85 s each on 16 vCPUs (AMD EPYC, Intel Xeon).", "optB88-vdW single point, with a search for lower electronic states, 3 runs (118 atoms): 41 to 82 s each on 16 vCPUs (AMD EPYC, Intel Xeon).", "HSE06-D3(BJ) single point, with a search for lower electronic states (118 atoms): 21 s on one H100.", "ωB97M-V single point, with a search for lower electronic states (118 atoms): 25 s on one H100.", "HSE06-D3(BJ) single point, with a search for lower electronic states, 2 runs (118 atoms): 158 to 179 s each on 16 vCPUs (AMD EPYC, Intel Xeon).", "ωB97M-V single point, with a search for lower electronic states, 2 runs (118 atoms): 378 to 499 s each on 16 vCPUs (AMD EPYC).", "rev-vdW-DF2 single point of a molecule in the DFT code, with a search for lower electronic states (57 atoms): 38 s on 16 vCPUs (AMD EPYC).", "optB88-vdW single point of a molecule in the DFT code, with a search for lower electronic states (57 atoms): 37 s on 16 vCPUs (AMD EPYC).", "HSE06-D3(BJ) single point of a molecule in the DFT code, with a search for lower electronic states (57 atoms): 13 s on one H200.", "ωB97M-V single point of a molecule in the DFT code, with a search for lower electronic states (57 atoms): 29 s on one H200.", "rev-vdW-DF2 single point of a molecule in the DFT code, with a search for lower electronic states (15 atoms): 16 s on 8 vCPUs (AMD EPYC).", "optB88-vdW single point of a molecule in the DFT code, with a search for lower electronic states (15 atoms): 22 s on 8 vCPUs (AMD EPYC).", "HSE06-D3(BJ) single point of a molecule in the DFT code, with a search for lower electronic states (15 atoms): 22 s on 8 vCPUs (AMD EPYC).", "ωB97M-V single point of a molecule in the DFT code, with a search for lower electronic states (15 atoms): 65 s on 8 vCPUs (AMD EPYC).", "rev-vdW-DF2 single points on 6 structures in the DFT code, with a search for lower electronic states (175 atoms): 225 s on 16 vCPUs (AMD EPYC).", "optB88-vdW single points on 6 structures in the DFT code, with a search for lower electronic states (175 atoms): 293 s on 16 vCPUs (AMD EPYC).", "HSE06-D3(BJ) single points on 6 structures in the DFT code, with a search for lower electronic states (175 atoms): 3,349 s on 16 vCPUs (Intel Xeon).", "ωB97M-V single points on 6 structures in the DFT code, with a search for lower electronic states (175 atoms): 13,890 s on 16 vCPUs (Intel Xeon).", "r²SCAN+rVV10 force constants by finite differences in the DFT code, 8 runs (57 to 175 atoms): 279 to 2,167 s each on 16 vCPUs (AMD EPYC, Intel Xeon)."]}